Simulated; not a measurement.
{"formula": "YZr2", "space_group": "Cmcm", "property": "relaxed structure and formation energy", "method": {"name": "r²SCAN", "program": "dft", "known_error": "On alloys and other crystals with few anions or none in our tests, it missed measured formation enthalpies by 0.05 eV per atom and volumes by 1.5% on average. Its competing phases and elements may have used any of our builds. Put on one zero, their energies agreed within 0.13 meV per atom in nine of ten, but about one magnetic run in fifty ended in another state."}, "notes": ["A learned potential took the relaxation's first steps, and DFT finished it. No distortion of lower symmetry was looked for, except any that an order of spins or orbitals brings, so the crystal may be unstable against one.", "The hull is built from a list of measured and predicted phases of these elements, in the same method. Most of those were relaxed by a learned potential and then loosely by DFT, which in a few left the potential's cell as it was.", "In our tests the cohesive energies of 22 transition metals missed by 0.4 eV per atom on average, and a compound carries its elements' errors in proportion.", "The states at the Fermi level are averaged over about 0.1 eV.", "A label such as Zr1 counts that element's sites, in the structure's order.", "The formation energy is relative to hcp Y (ferromagnetic in r²SCAN, unlike the real metal; the moments lower that metal by about 40 meV per Y atom) and ω-Zr (lower in r²SCAN than its usual form)."], "structure": {"cell": {"a": 3.337, "b": 17.835, "c": 5.285}, "sites": [["Y", "4c", 0, 0.0579, 0.25], ["Zr", "4c", 0, 0.3745, 0.25], ["Zr", "4c", 0, 0.7248, 0.25]], "relaxed_in": "r²SCAN", "before_relaxation": {"source": "a calculated one from the Open Quantum Materials Database", "space_group": "Cmcm", "cell": {"a": 3.332, "b": 17.554, "c": 5.304}, "sites": [["Y", "4c", 0, 0.0579, 0.25], ["Zr", "4c", 0, 0.377, 0.25], ["Zr", "4c", 0, 0.7255, 0.25]]}}, "values": {"formation_energy_eV_per_atom": 0.074, "energy_above_hull_meV_per_atom": 74, "cohesive_energy_eV_per_atom": 5.09, "band_gap_eV": 0.0, "states_at_fermi_level_per_eV_per_atom": 0.87, "unenhanced_sommerfeld_coefficient_mJ_per_K2_per_mol_of_atoms": 2.05, "density_g_per_cm3": 5.73, "volume_Å3_per_atom": 26.22, "magnetic_order": "none", "dimensions_of_bonding": 3, "is_polar": false, "nearest_neighbours_Å": {"Zr–Zr": 3.15, "Y–Y": 3.34}, "neighbours": {"Y": "4 Y (2 at 3.34 and 2 at 3.35 Å) and 8 Zr (4 at 3.35, 2 at 3.41 and 2 at 3.67 Å) [anticuboctahedron]", "Zr1": "6 Zr (2 at 3.15, 2 at 3.18 and 2 at 3.34 Å) and 6 Y (4 at 3.35 and 2 at 3.67 Å) [anticuboctahedron]", "Zr2": "10 Zr at 3.15 to 3.34 Å and 2 Y at 3.41 Å [anticuboctahedron]"}, "lowest_mixture_of_other_formulas": [{"formula": "Zr", "share_of_atoms": 0.667}, {"formula": "Y", "share_of_atoms": 0.333}], "energy_above_that_mixture_meV_per_atom": 74}, "notes_on_the_results": {"notes": ["No lower state came from starting with parallel or opposed spins."]}, "run_times": {"relaxation_and_ground_state": ["The learned potential PET-MAD, first guess at the structure, which DFT may not use (6 atoms): 13 s on 4 vCPUs (AMD EPYC).", "r²SCAN single point, 13 runs (6 atoms): from 7 s (288 k-points, light settings) to 29 s (288 k-points, spin-polarised, light settings) on 4 vCPUs, summing to 4.2 min.", "r²SCAN single point, 4 runs (12 atoms, 144 k-points, spin-polarised, light settings): 14 to 23 s each on 16 vCPUs (AMD EPYC), summing to 76 s.", "r²SCAN relaxation (6 atoms, 288 k-points, 6 steps): 13 s on 16 vCPUs (AMD EPYC).", "r²SCAN single point with band energies (6 atoms, 336 k-points, bands at 239 k-points): 8 s on 16 vCPUs (AMD EPYC).", "Together these used 43 vCPU-minutes."]}}